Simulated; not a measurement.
{"formula": "AuICl4", "space_group": "C2/c", "property": "relaxed structure and formation energy", "method": {"name": "r²SCAN+rVV10", "program": "our DFT code", "known_error": "On crystals of molecules or chains in our tests, it missed measured formation enthalpies by 0.07 eV per atom and volumes by 3% on average. Its competing phases and elements may have used any of our builds. Put on one zero, their energies agreed within 0.13 meV per atom in nine of ten, but about one magnetic run in fifty ended in another state."}, "notes": ["The values with spin–orbit coupling rest on a further run, with no atom moved. All the others leave it out. In our tests on six compounds, our DFT code and VASP differed by 0.01 eV per atom on average in the coupling's effect on the formation energy.", "The hull is built from a list of measured and predicted phases of these elements, in the same method. Most of those were relaxed by a learned potential and then loosely by DFT, which in a few left the potential's cell as it was.", "In our tests the cohesive energies of 22 transition metals missed by 0.4 eV per atom on average, and a compound carries its elements' errors in proportion.", "A label such as Cl1 counts that element's sites, in the structure's order.", "The formation energy is relative to fcc Au, solid I₂ and Cl₂ molecules.", "Our list of phases has no other structure of this formula, so none was compared."], "caution": "Some of these results are doubtful; see the notes after them.", "structure": {"cell": {"a": 7.72, "b": 13.245, "c": 7.225, "beta": 87.83}, "sites": [["Au", "4e", 0, 0.0342, 0.25], ["I", "4e", 0, 0.6435, 0.25], ["Cl", "8f", 0.1927, 0.085, 0.8406], ["Cl", "8f", 0.1813, 0.1636, 0.3494]], "relaxed_in": "r²SCAN+rVV10", "before_relaxation": {"source": "a calculated one from the Alexandria database", "space_group": "C2/c", "cell": {"a": 7.425, "b": 15.322, "c": 8.102, "beta": 97.6}, "sites": [["Au", "4e", 0, 0.0391, 0.25], ["I", "4e", 0, 0.6443, 0.25], ["Cl", "8f", 0.1936, 0.0665, 0.8721], ["Cl", "8f", 0.1982, 0.1511, 0.3715]]}}, "values": {"formation_energy_eV_per_atom": -0.365, "energy_above_hull_meV_per_atom": 24, "cohesive_energy_eV_per_atom": 2.12, "band_gap_eV": 0.96, "gap_is_direct": true, "least_direct_gap_eV": 0.96, "density_g_per_cm3": 4.19, "volume_Å3_per_atom": 30.76, "magnetic_order": "none", "formation_energy_with_spin_orbit_eV_per_atom": -0.378, "band_gap_with_spin_orbit_eV": 0.86, "least_direct_gap_with_spin_orbit_eV": 0.86, "dimensions_of_bonding": 1, "is_polar": false, "nearest_neighbours_Å": {"Au–Cl": 2.28, "I–Cl": 2.55}, "neighbours": {"Au": "4 Cl (2 at 2.28 and 2 at 2.34 Å) [AuCl₄ square, angles 86 to 92°]", "I": "2 Cl at 2.55 Å (168° apart)", "Cl1": "1 Au at 2.28 Å", "Cl2": "1 Au at 2.34 Å and 1 I at 2.55 Å (Au–Cl–I 115°)"}, "shortest_distances_of_other_pairs_Å": {"Au–Au": 3.72}, "lowest_mixture_of_other_formulas": [{"formula": "AuCl3", "space_group": "P2_1/c", "share_of_atoms": 0.333, "formation_energy_eV_per_atom": -0.454, "structure_is_from": "the Materials Project"}, {"formula": "ICl3", "space_group": "P-1", "share_of_atoms": 0.333, "formation_energy_eV_per_atom": -0.355, "structure_is_from": "the Materials Project"}, {"formula": "AuICl2", "space_group": "C2/m", "share_of_atoms": 0.333, "formation_energy_eV_per_atom": -0.355, "structure_is_from": "our own calculations"}], "energy_above_that_mixture_meV_per_atom": 24}, "notes_on_the_results": {"notes": ["DFT reaches this structure both by itself and after a learned potential has taken the relaxation's first steps. No distortion of lower symmetry was looked for, except any that an order of spins or orbitals brings, so the crystal may be unstable against one.", "The strongest bonds, judged by their lengths, form chains, and the shortest contact between those is Au–Cl at 3.33 Å.", "No moments survive from a start with parallel spins.", "The band gap is direct, at Γ.", "In our tests on compounds of Rh, Ir, Pd, Pt or Au with oxygen or a halogen, so narrow a gap in r²SCAN+rVV10 was typically 45 to 65% narrower than HSE06's, which may itself be too wide."]}, "run_times": {"relaxation_and_ground_state": ["The learned potential PET-MAD, first guess at the structure, which DFT may not use (12 atoms): 18 s on 4 vCPUs (AMD EPYC).", "Our DFT code, r²SCAN+rVV10 single point, 3 runs (12 atoms): from 15 s (32 k-points) to 22 s (3×3×3 k-mesh, spin-polarised) on 4 vCPUs (Intel Xeon), summing to 57 s.", "Our DFT code, r²SCAN+rVV10 single point, 2 runs (12 atoms, 128 k-points): 6 to 9 s each on 16 vCPUs.", "Our DFT code, r²SCAN+rVV10 relaxation, 5 runs (12 atoms): from 7 s (60 k-points, 2 steps) to 18 s (5×5×5 k-mesh, 2 steps) on 16 vCPUs, summing to 64 s.", "Our DFT code, r²SCAN+rVV10 single point with band energies (12 atoms, 64 k-points, bands at 123 k-points): 10 s on 16 vCPUs (AMD EPYC).", "Our DFT code, r²SCAN+rVV10 single point with band energies (12 atoms, 64 k-points, bands at 5 k-points): 20 s on 4 vCPUs (Intel Xeon).", "Our DFT code, r²SCAN+rVV10+SOC single point with band energies (12 atoms, 32 k-points, bands at 11 k-points): 19 s on 16 vCPUs (Intel Xeon).", "Together these used 35 vCPU-minutes."]}}